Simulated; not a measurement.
{"material": "amorphous Ga₂₂Se₇₈", "family": "selector and phase-change alloys", "design": {"base": "Se", "second": "Ga", "second_percent": 22, "third": null, "third_percent": 0, "fourth": null, "fourth_percent": 0}, "nominal_atomic_percent": {"Ga": 22.0, "Se": 78.0}, "method": "A learned potential (a NEP) made 4 melts of about 100 atoms at 1400 K. The DFT code then cooled them on r²SCAN+rVV10's own forces, from 1200 to 300 K at 14 K/ps under 0.3 GPa, at Γ, with large-core PAW datasets, a cutoff of 300 eV, a smearing of 0.15 eV, steps of 10 fs and a loose convergence of the electrons. It then relaxed the atoms and the volume at 0 K, with its usual datasets. The load was chosen to bring six trial glasses near their measured densities when a learned potential cooled them. So fast a quench leaves more disorder than a real glass has, and the composition may really crystallise or unmix. The DFT code calculated the cells in r²SCAN+rVV10 at Γ, without spin. A cell counts as relaxed if no force is over 0.15 eV/Å. A learned potential proposes how the ions follow a strain or a field, and directions in which it slides are pinned. That can leave one cell's modulus a fifth too high. The moduli are Voigt's averages, an upper bound. Neighbours are counted within 0.4 Å of the sum of their covalent radii but not across four-membered rings, and their means are over the atoms. The mean bond length averages each kind of bond's median. The formation energy is from the elements' crystals, in the same build and at the same cutoff but on their own k-meshes, with no correction. The electrons' responses are plain r²SCAN's. ε∞ and the Born charges are by perturbation theory, on a shifted 2×2×2 mesh. The spectrum is the DFT code's, of independent electrons on a 2×2×2 mesh, with the empty bands raised by HSE06's shift. Tauc's line is fitted where α is 100,000 to 400,000 per cm. The index is at 1550 nm, from that spectrum alone. The index leaves out the defects' absorption, below the Tauc gap or under 0.25 eV in r²SCAN. From that cut up to the foot of the range of Tauc's fit, or to 0.2 eV above the cut if that is higher, ε₂ is capped by a curve of Tauc's form, (1 − cut/E)², which is scaled to meet the spectrum there, so that ε₂ falls to zero with no step. That shape is a choice. The index's standard error holds the cut and the cap still. A nearly gapless cell's index can be a fifth from the others'. The gap between a cell's HSE06 levels is left out where its gap at Γ in r²SCAN+rVV10 is under 0.25 eV, as such a cell may have a lower state with spin.", "check_against_measurements": "None of these values has been checked against measurements.", "density_g_per_cm3": {"mean": 4.479, "standard_error": 0.032, "cells": 4}, "youngs_modulus_gpa": null, "refractive_index": {"mean": 2.671, "standard_error": 0.025, "cells": 4}, "tauc_gap_ev": {"mean": 1.426, "standard_error": 0.119, "cells": 4}, "mean_coordination": {"mean": 2.675, "standard_error": 0.01, "cells": 4}, "mean_bond_length_angstrom": {"mean": 2.408, "standard_error": 0.002, "cells": 4}, "formation_energy_ev_per_atom": {"mean": -0.267, "standard_error": 0.002, "cells": 4}, "reuss_lower_bound_on_youngs_modulus_gpa": null, "neighbours": {"Ga": {"Se": {"number": 4.0, "median_distance_angstrom": 2.427}}, "Se": {"Ga": {"number": 1.128, "median_distance_angstrom": 2.427}, "Se": {"number": 1.173, "median_distance_angstrom": 2.372}}}, "spectrum": {"note": "Near and below the gap it includes the defect states that so fast a quench leaves. There one cell's transition can dominate, and so coarse a mesh can exaggerate it.", "photon_energy_ev": [0.4, 0.9, 1.4, 1.9, 2.4, 2.9, 3.4, 3.9, 4.4], "epsilon_2": [0.0, 2.457, 0.712, 1.442, 3.667, 5.523, 6.873, 7.069, 7.061]}, "each_cells_hse06_gap_between_levels_at_gamma_ev": [null, null, 1.204, null], "hse06_shift_of_the_spectrum_ev": 0.482, "each_cells_refractive_index": [2.63, 2.741, 2.649, 2.66], "notes_on_the_results": {"why_null": "Values of youngs_modulus_gpa and reuss_lower_bound_on_youngs_modulus_gpa that aren't known to be sound are left out.", "remarks": ["Cell 1 gave no response to a field. Its gap in r²SCAN is under 0.25 eV, at Γ or on a 2×2×2 mesh, which is too narrow for a response to a field.", "Cell 2 gave no response to a field. Its gap in r²SCAN is under 0.25 eV, at Γ or on a 2×2×2 mesh, which is too narrow for a response to a field.", "Cell 4 gave no response to a field. Its gap in r²SCAN is under 0.25 eV, at Γ or on a 2×2×2 mesh, which is too narrow for a response to a field.", "HSE06's highest filled and lowest empty levels at Γ may be a defect's.", "HSE06's shift is how much further apart it puts the six levels on each side of the gap, on average, than r²SCAN does.", "Tauc's line is fitted to the cells' mean r²SCAN spectrum of independent electrons, raised by HSE06's shift, where α is 100,000 to 400,000 cm⁻¹.", "The cells that have a spectrum have a mean density of 4.479 g/cm³.", "The index depends on the place and the shape of its cut. With a linear ramp from 0.2 eV below the cut to 0.2 eV above it, in place of the cap, it would be 2.691."]}, "run_times": ["melt and quench on a learned NEP in LAMMPS, and an anneal on PET-MAD-S 1.6, of which only 4 hot melts are used here, 6 runs (100 atoms): 743 to 1,315 s each on 4 vCPUs (AMD EPYC, Intel Xeon).", "r²SCAN+rVV10 dynamics in the DFT code, for one of a quench's four stages, 16 runs (100 atoms): 167 to 242 s each on one H100.", "r²SCAN+rVV10 relaxation, 4 runs (100 atoms): 108 to 417 s each on 8 vCPUs (AMD EPYC, Intel Xeon).", "r²SCAN optical spectrum and HSE06 levels in the DFT code, 4 runs (100 atoms): 126 to 255 s each on 16 vCPUs (AMD EPYC, Intel Xeon).", "r²SCAN+rVV10 elastic constants in the DFT code, with the ions' moves proposed by the learned potential PET-MAD-S 1.6, 4 runs (100 atoms): 175 to 422 s each on 16 vCPUs (AMD EPYC, Intel Xeon).", "r²SCAN response to a field in the DFT code (100 atoms): 25 s on one H100.", "r²SCAN+rVV10 force constants in the DFT code, along moves proposed by the learned potential PET-MAD-S 1.6 (100 atoms): 158 s on 16 vCPUs (AMD EPYC)."]}